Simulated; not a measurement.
{"reaction": "TaCl5(NH3) → TaCl5 + NH3", "what": "Loss of NH3 from amminepentachlorotantalum as a neutral molecule, in the gas", "ligands": {"NH3": "ammine"}, "about": "Each species is calculated as one uncharged molecule in vacuum, in its lowest form found, whatever its form in a real solid, liquid or vapour. Molecules are chosen to fill series, and some have never been made.", "series": ["Loss of NH3 from MCl5(NH3) as a neutral molecule, in the gas", "Loss of L from TaCl5L as a neutral molecule, in the gas"], "method": {"program": "The DFT code, in Gaussian basis sets, with all electrons and scalar relativity (X2C).", "structures": "Shapes, conformers and spins were searched with the learned potential OrbMol-v2. The lowest few of each spin were then relaxed in PBE0-D3(BJ), which also gave the harmonic vibrations. That used x2c-TZVPPall on C and H, and the energies' basis on other atoms.", "energies": "Single points on those structures, each with a search for lower electronic states, in x2c-TZVPPall (quadruple zeta from K on) with added diffuse functions, and with no counterpoise correction. Open shells are unrestricted, and so is a singlet where that lowers it. Each species has the spin that is lowest in ωB97M-V, which is the main method. ωB97M(2) is a double hybrid.", "CCSD(T)": "On restricted Hartree–Fock orbitals, in x2c-TZVPPall, plus MP2's change on going to x2c-QZVPPall with added diffuse functions. Hf to Hg instead have cc-pwCVTZ-PP and cc-pwCVQZ-PP, with core potentials. The valence is correlated, with any shells just under it, and the rest is frozen. It isn't extrapolated to a complete basis.", "thermal_terms": "An ideal gas at 1 bar, of rigid rotors with PBE0-D3(BJ)'s unscaled harmonic vibrations. The entropy of modes under about 100 cm⁻¹ is damped by Grimme's formula. Only one conformer counts, so entropies and free energies of floppy molecules are rough. All the methods share these terms, and the spin–orbit shift.", "charges_and_bond_orders": "Intrinsic charges and spin populations come from the DFT code's own form of intrinsic atomic orbitals, and bond orders are Wiberg–Mayer indices in similar orbitals.", "spin_orbit_coupling": "Its shift is that of self-consistent two-component PBE0, in a triple-zeta basis with spin–orbit core potentials on heavy atoms. A light degenerate radical has its first-order lowering instead, and a free F, Cl or Br atom has its hydride's shift plus that lowering (an atom's from the DFT code's built-in PBE atom)."}, "check_against_measurements": "This reaction counts as unchecked, as the check had too few cases like it. On 25 measured binding enthalpies of neutral ligands (mostly CO on transition metals, and amines and ethers on group 13), ωB97M-V is off by a mean of 13 kJ/mol (12%), and misses the marks that were set beforehand.", "check_of_the_search": "Of 139 random reactions that were searched again, with 2.5 times the effort and other random starts, 0 of 263 species and 2 of 32 saddles came out over 4 kJ/mol lower. The largest fall in a barrier was 41 kJ/mol (13%). The reaction enthalpies moved by a mean of 0.1 kJ/mol (0.04%). That leaves out 1 whose repeat hadn't ended.", "products_less_reactants": {"enthalpy_at_298_K_kJ_per_mol": {"ωB97M-V": 117.2, "PBE0-D3(BJ)": 114.1, "r²SCAN-D4": 111.7, "ωB97M(2)": 118.8, "CCSD(T)": 116.4}, "agreement": "The 5 values agree on its sign. They span 7 kJ/mol, or 6% of ωB97M-V's.", "its_parts_kJ_per_mol": {"ωB97M-V electronic energy": 127.7, "spin–orbit shift": -0.6, "PBE0-D3(BJ) zero-point energy": -12.6, "heating to 298 K": 2.8}, "PBE0-D3(BJ)_entropy_at_298_K_J_per_mol_K": 141, "ωB97M-V_Gibbs_energy_at_1_bar_kJ_per_mol": {"298 K": 75, "500 K": 46, "700 K": 18}, "D3(BJ)_dispersion's_part_of_PBE0's_value_kJ_per_mol": 13.4}, "the_broken_bond_in_PBE0-D3(BJ)": {"ligand": "NH3", "distances_Å": {"Ta–N": 2.319}, "bond_order": 0.38, "relaxed_force_constant_N_per_m": 119, "ligand's_intrinsic_charge_e": 0.23, "ligand's_Bader_charge_e": 0.12, "electronic_energy_to_part_the_unrelaxed_fragments_kJ_per_mol": 158, "their_relaxation_afterwards_kJ_per_mol": {"the rest": -33, "the ligand": 0}}, "ceilings_on_the_rate": {"method": "A rough ceiling, as no path was searched: the equilibrium constant, times the rate at which the two products would rejoin if every collision of hard spheres 5 Å across did so, and at most kT/h. A barrier to rejoining, a change of spin or the need to line up makes the real rate lower, perhaps by powers of ten. It's the forward rate alone, in the high-pressure limit, so a small molecule at a reactor's pressure can be far slower, and a surface far faster. The rates aren't checked against measurements, and an error of 10 kJ/mol changes one 8-fold at 300 °C. The methods share their entropies, whose error can be tenfold too, and isn't in the spread.", "200 °C": {"log10_of_the_rate_per_s": {"ωB97M-V": 4.4, "PBE0-D3(BJ)": 4.8, "r²SCAN-D4": 5.1, "ωB97M(2)": 4.3, "CCSD(T)": 4.5}, "spread_across_methods_in_powers_of_ten": 0.8, "in_ωB97M-V": {"set_by": "the products' parting", "ΔH_kJ_per_mol": 116, "log10_of_the_prefactor_of_exp(−ΔH/RT)_per_s": 17.2}}, "300 °C": {"log10_of_the_rate_per_s": {"ωB97M-V": 6.7, "PBE0-D3(BJ)": 7.0, "r²SCAN-D4": 7.2, "ωB97M(2)": 6.5, "CCSD(T)": 6.7}, "spread_across_methods_in_powers_of_ten": 0.6, "in_ωB97M-V": {"set_by": "the products' parting", "ΔH_kJ_per_mol": 115, "log10_of_the_prefactor_of_exp(−ΔH/RT)_per_s": 17.1}}, "400 °C": {"log10_of_the_rate_per_s": {"ωB97M-V": 8.2, "PBE0-D3(BJ)": 8.4, "r²SCAN-D4": 8.6, "ωB97M(2)": 8.1, "CCSD(T)": 8.3}, "spread_across_methods_in_powers_of_ten": 0.5, "in_ωB97M-V": {"set_by": "the products' parting", "ΔH_kJ_per_mol": 113, "log10_of_the_prefactor_of_exp(−ΔH/RT)_per_s": 17.0}}}, "species": [{"species": "TaCl5(NH3)", "name": "amminepentachlorotantalum", "formula": "H3Cl5NTa", "spin": "singlet", "starts_relaxed": {"by the learned potential": 32, "by DFT, until clearly higher": 1}, "in_PBE0-D3(BJ)": {"bonds_to_the_centre": [{"ligand": "Cl", "count": 4, "distances_Å": {"Ta–Cl": 2.33}, "bond_order": 0.91, "relaxed_force_constant_N_per_m": 202, "ligand's_intrinsic_charge_e": -0.33}, {"ligand": "Cl", "count": 1, "distances_Å": {"Ta–Cl": 2.266}, "bond_order": 1.08, "relaxed_force_constant_N_per_m": 276, "ligand's_intrinsic_charge_e": -0.23}, {"ligand": "NH3", "count": 1, "distances_Å": {"Ta–N": 2.319}, "bond_order": 0.38, "relaxed_force_constant_N_per_m": 119, "ligand's_intrinsic_charge_e": 0.23}], "angles_degrees": {"Cl–Ta–Cl": [89, 98, 164], "Cl–Ta–N": [81, 82, 83, 179]}, "centre's_charge_e": {"intrinsic": 1.32, "Bader": 2.68}, "dipole_moment_D": 4.26, "highest_filled_level_eV": -8.49, "orbital_gap_eV": 5.26, "zero_point_energy_kJ_per_mol": 120.4, "entropy_at_298_K_J_per_mol_K": 450, "strongest_harmonic_infrared_bands_[cm⁻¹,km/mol]": [[356, 322], [389, 73], [679, 46], [1246, 219], [3615, 60]], "atoms_Å": "Ta 0.000 0.000 0.000; Cl -0.381 1.966 1.191; Cl 1.120 0.908 -1.748; Cl 0.055 -2.219 -0.710; Cl 1.837 -0.428 1.368; Cl -2.154 0.175 -0.874; N -1.109 -0.950 1.801; H -0.705 -1.853 2.023; H -1.035 -0.353 2.617; H -2.091 -1.081 1.586"}}, {"species": "TaCl5", "name": "tantalum pentachloride", "formula": "Cl5Ta", "spin": "singlet", "starts_relaxed": {"by the learned potential": 16, "by DFT, until clearly higher": 3}, "in_PBE0-D3(BJ)": {"bonds_to_the_centre": [{"ligand": "Cl", "count": 3, "distances_Å": {"Ta–Cl": 2.264}, "bond_order": 1.07, "relaxed_force_constant_N_per_m": 247, "ligand's_intrinsic_charge_e": -0.23}, {"ligand": "Cl", "count": 2, "distances_Å": {"Ta–Cl": 2.313}, "bond_order": 0.95, "relaxed_force_constant_N_per_m": 227, "ligand's_intrinsic_charge_e": -0.3}], "angles_degrees": {"Cl–Ta–Cl": [90, 120, 180]}, "centre's_charge_e": {"intrinsic": 1.3, "Bader": 2.6}, "dipole_moment_D": 0.01, "highest_filled_level_eV": -9.15, "orbital_gap_eV": 5.49, "zero_point_energy_kJ_per_mol": 17.2, "entropy_at_298_K_J_per_mol_K": 399, "strongest_harmonic_infrared_bands_[cm⁻¹,km/mol]": [[140, 9], [166, 10], [371, 182], [409, 194]], "atoms_Å": "Ta 0.000 0.000 0.000; Cl -1.525 -1.192 -1.175; Cl 1.696 -1.302 -0.883; Cl 0.947 1.844 -0.910; Cl -1.696 1.304 0.880; Cl 0.581 -0.656 2.087"}}, {"species": "NH3", "name": "ammonia", "formula": "H3N", "smiles": "N", "spin": "singlet"}], "run_times": ["search over shapes, conformers and spins, with the learned potential OrbMol-v2, 3 runs (4 to 10 atoms): 11 to 32 s each on 4 vCPUs (AMD EPYC, Intel Xeon).", "PBE0-D3(BJ) relaxations and vibrations, in the DFT code (10 atoms): 466 s on 8 vCPUs (AMD EPYC).", "single points in four functionals, with PBE0's charges and bond orders, in the DFT code (10 atoms): 103 s on 8 vCPUs (AMD EPYC).", "PBE0-D3(BJ) relaxations and vibrations, in the DFT code, 2 runs (4 to 6 atoms): 7 to 386 s each on 4 vCPUs (AMD EPYC).", "single points in four functionals, with PBE0's charges and bond orders, in the DFT code, 2 runs (4 to 6 atoms): 15 to 61 s each on 4 vCPUs (AMD EPYC).", "PBE0 single points without and with spin–orbit coupling, in the DFT code, 3 runs (4 to 10 atoms): 3 to 22 s each on 4 vCPUs (AMD EPYC).", "CCSD(T) in a triple-zeta basis, and MP2 in a quadruple-zeta one, in the DFT code, 2 runs (6 to 10 atoms): 49 to 271 s each on 16 vCPUs (AMD EPYC).", "CCSD(T) in a triple-zeta basis, and MP2 in a quadruple-zeta one, in the DFT code (4 atoms): 3 s on 4 vCPUs (AMD EPYC).", "PBE0-D3(BJ) single points of the two unrelaxed fragments, in the DFT code (6 atoms): 33 s on 4 vCPUs (AMD EPYC)."]}